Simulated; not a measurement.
{"formula": "Ta2Co2Pd", "space_group": "P4/mbm", "property": "orbital make-up of the electronic states", "method": {"name": "r²SCAN, with Löwdin's projections of the states", "program": "our DFT code", "known_error": "In our tests on 61 crystals, our DFT code and VASP agreed within 0.05 eV on a centre and 1 point on a share nine times in ten, but another choice of orbitals often changes a share by 10 to 60% of itself, and typically moves a centre by 0.1 eV, or by 0.3 for an early metal's d and 0.7 for a metal's p."}, "notes": ["Our DFT code projects the states on free atoms' orbitals, made orthogonal by Löwdin's method, and our own script averages over energy, so counts and shares are approximate.", "A shell's centre is the mean energy of the middle 80% of its filled states, over all its element's atoms, and its marks are the means around their 10% and 90% points. Its count includes its share of the bonds, so a formally empty shell has one too.", "Energies are from the Fermi level, and states are counted down to −12 eV, or −17 for Ta 5d. A shell may have gaps between its marks, so its centre is a mean and needn't be a level. Weight in a distant band can pull a mark far out, and the centre too.", "Densities of states are of both spins, and are converged to about 5%, except beside narrow peaks and in dips. Those at the Fermi level are averaged over about 0.1 eV, so beside a steep edge they take in its tail.", "The rest of the states lies in shells that aren't named, such as most elements' outer s, or in no orbital, as between the atoms. Most metals' empty p shells aren't projected on, so their neighbours' counts and shares take in part of that weight.", "These states are calculated without spin–orbit coupling, which would split Ta 5d.", "The remaining notes are on the crystal's structure and ground state.", "r²SCAN puts the magnetic metals Cr, Fe and Co too low in energy beside many of their compounds, so one that has been made can seem unstable, most of all where that element is among its competing phases.", "r²SCAN can give a metal moments that are too large, or that the real one lacks, and can choose the wrong order."], "values": {"filled_shells": {"Ta 5d": {"electrons_per_atom": 4.0, "centre_eV": -3.01, "lower_mark_eV": -5.2, "upper_mark_eV": -0.7}, "Co 3d": {"electrons_per_atom": 7.9, "centre_eV": -2.31, "lower_mark_eV": -4.2, "upper_mark_eV": -1.0}, "Pd 4d": {"electrons_per_atom": 9.2, "centre_eV": -3.64, "lower_mark_eV": -5.1, "upper_mark_eV": -1.7}}, "states_at_the_fermi_level_per_eV_per_atom": 0.42, "mean_states_per_eV_per_atom_in_ranges_from_the_fermi_level": {"−1.5 to 0 eV": 0.93, "−0.3 to 0 eV": 0.42, "0 to 0.3 eV": 0.48, "0 to 1.5 eV": 0.77}, "shares_at_the_fermi_level_percent": {"Co 3d": 38, "Ta 5d": 38, "Pd 4d": 6, "the rest": 17}, "states_at_the_fermi_level_per_eV_per_atom_of_its_element": {"Ta 5d": 0.4, "Co 3d": 0.4, "Pd 4d": 0.13}}, "structure": {"cell": {"a": 6.896, "c": 2.976}, "sites": [["Ta", "4g", 0.169, 0.669, 0], ["Co", "4h", 0.3698, 0.8698, 0.5], ["Pd", "2b", 0, 0, 0.5]], "relaxed_in": "r²SCAN", "starting_structure": "a calculated one from the Alexandria database"}, "ground_state": {"method": "r²SCAN", "program": "our DFT code", "energy_above_hull_meV_per_atom": 57, "magnetic_order": "antiferromagnetic"}, "notes_on_the_results": {"notes": ["Within 1.5 eV of the Fermi level the density of states, per eV and atom and averaged over about 0.1 eV, is highest (1.89) at −1.45 eV. Within 1.5 eV of the Fermi level it is lowest (0.40) at −0.25 eV."]}, "run_times": {"this_property": ["Our DFT code, r²SCAN single point with density of states (10 atoms, 300 k-points, 2,200-point k-mesh for the density of states, spin-polarised): 99 s on 16 vCPUs (AMD EPYC)."]}}